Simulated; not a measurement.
{"formula": "La2CoGa2", "space_group": "P-1", "property": "Bader charges", "method": {"name": "r²SCAN, with Bader's analysis of the density", "program": "our DFT code", "known_error": "In our tests on over 100 crystals, our DFT code's and VASP's mean charges of an element differed by 0.01 e in the median, and by about 0.3 e at most, in perchlorates, where our DFT code's match a calculation with all the electrons."}, "notes": ["Sites are numbered by element in the order of the structure's list, and are given only where an element's atoms differ by 0.05 e or more.", "A Bader charge is not an oxidation state: in a salt it's usually smaller, and in an alloy it also counts how the atoms share the space.", "Our own script averages the atoms' charges, and gives any maximum of the density on a bond between two like atoms of a non-metal or metalloid to those atoms.", "Electrons between the atoms, as in an electride, count as an atom's unless the density has a maximum there.", "The remaining notes are on the crystal's structure and ground state.", "r²SCAN puts the magnetic metals Cr, Fe and Co too low in energy beside many of their compounds, so one that has been made can seem unstable, most of all where that element is among its competing phases."], "caution": "The crystal's structure or ground state is in some doubt; see the notes after the results.", "values": {"mean_charges_e": {"La": 1.21, "Co": -0.84, "Ga": -0.79}, "charges_of_unlike_sites_e": {"La1": 1.13, "La2": 1.17, "La3": 1.27, "La4": 1.28, "Ga1": -0.67, "Ga2": -0.66, "Ga3": -0.92, "Ga4": -0.93}, "mean_basin_volumes_Å3": {"La": 24.9, "Co": 18.9, "Ga": 24.8}}, "structure": {"cell": {"a": 6.256, "b": 7.359, "c": 10.956, "alpha": 80.05, "beta": 84, "gamma": 72.54}, "sites": [["La", "2i", 0.1669, 0.0482, 0.1199], ["La", "2i", 0.205, 0.5456, 0.1158], ["La", "2i", 0.3043, 0.1385, 0.6373], ["La", "2i", 0.3091, 0.6351, 0.6487], ["Co", "2i", 0.3297, 0.2142, 0.2961], ["Co", "2i", 0.3358, 0.7202, 0.2977], ["Ga", "2i", 0.1443, 0.985, 0.4095], ["Ga", "2i", 0.1464, 0.4883, 0.4059], ["Ga", "2i", 0.3738, 0.275, 0.8854], ["Ga", "2i", 0.3904, 0.8423, 0.8872]], "relaxed_in": "r²SCAN", "starting_structure": "a calculated one from the Alexandria database"}, "ground_state": {"method": "r²SCAN", "program": "our DFT code", "energy_above_hull_meV_per_atom": 112, "magnetic_order": "antiferromagnetic"}, "notes_on_the_results": {"notes": ["The remaining notes are on the crystal's structure and ground state.", "The crystal's relaxation began in space group C2/m with 10 atoms in the primitive cell, and didn't keep that symmetry.", "DFT often gives a metal weak moments that the real one lacks, so this one's may not be real.", "Against the structure on which the magnetic orders were first compared, the lowest one's relaxation strains the crystal by up to 1.1% and shifts atoms by up to 0.28 Å."]}, "run_times": {"this_property": ["Our DFT code, r²SCAN single point with Bader charges (40 atoms, 160 k-points, spin-polarised): 8.7 min on 32 vCPUs (AMD EPYC)."]}}